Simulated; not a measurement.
{"formula": "CuP3O9", "space_group": "Cc", "property": "effective masses", "method": {"name": "r²SCAN without spin–orbit coupling or phonons, as the bare bands' conductivity masses, averaged over each edge's carriers at 300 K", "program": "The DFT code and BoltzTraP2 26.3.1", "known_error": "We have no test on magnets or on bands as narrow as its electrons' and holes', whose masses depend strongly on the functional, and whose real carriers often hop as small polarons."}, "notes": ["A carrier's mass is the harmonic mean over directions.", "The distance to the next band is the least at one k-point, among the states within 0.1 eV of the edge.", "A density-of-states mass is that of one band with both spins which would hold as many carriers.", "The moments are held in their order, which a real crystal may have lost at 300 K. Another order, even of nearly the same energy, can halve or double a heavy mass.", "The remaining notes are on the crystal's structure and ground state.", "r²SCAN can choose the wrong magnetic order, or give one to a crystal that really has none."], "caution": "Some of these results are doubtful; see the notes after them.", "values": {"electron_mass_mₑ": 8.6, "electron_masses_by_direction_mₑ": {"at 17° from [101]": 6.3, "along b": 7.0, "at 6° from [10−1]": 21}, "electron_density_of_states_mass_mₑ": 7.5, "effective_density_of_conduction_states_at_300_K_per_cm3": 5.1e+20, "conduction_bottom_at": "Γ", "distance_to_the_next_conduction_band_of_its_spin_eV": 0.0, "distance_to_the_conduction_bottom_of_the_other_spin_eV": "over 5", "hole_mass_mₑ": 3.7, "hole_masses_by_direction_mₑ": {"at 17° from a": 2.1, "along b": 5.3, "at 17° from the normal to the ab plane": 6.9}, "hole_density_of_states_mass_mₑ": 2.8, "effective_density_of_valence_states_at_300_K_per_cm3": 1.2e+20, "valence_top_at": "Γ", "distance_to_the_next_valence_band_of_its_spin_eV": 0.05, "distance_to_the_valence_top_of_the_other_spin_eV": 0.08}, "structure": {"cell": {"a": 12.91, "b": 6.388, "c": 9.269, "beta": 126.81}, "sites": [["Cu", "4a", 0, 0.2398, 0], ["P", "4a", 0.1345, 0.1022, 0.8203], ["P", "4a", 0.2435, 0.4534, 0.7368], ["P", "4a", 0.3646, 0.086, 0.6791], ["O", "4a", 0.0211, 0.1115, 0.8257], ["O", "4a", 0.1211, 0.038, 0.1813], ["O", "4a", 0.1546, 0.4017, 0.0852], ["O", "4a", 0.1629, 0.3303, 0.7866], ["O", "4a", 0.2659, 0.0539, 0.01], ["O", "4a", 0.2802, 0.2855, 0.6477], ["O", "4a", 0.3584, 0.4602, 0.4103], ["O", "4a", 0.3975, 0.0235, 0.3444], ["O", "4a", 0.4754, 0.1461, 0.6769]], "relaxed_in": "r²SCAN", "starting_structure": "a calculated one from the Alexandria database"}, "ground_state": {"method": "r²SCAN", "program": "dft", "energy_above_hull_meV_per_atom": 20, "magnetic_order": "ferromagnetic", "kind_of_order_is_decided_in_this_method": false}, "notes_on_the_results": {"notes": ["Electrons, whose edge lies at Γ: 6.34 mₑ at 17° from [101], 7.04 along b and 21.2 at 6° from [10−1], with a harmonic mean of 8.65. Their density-of-states mass, that of one band with both spins which would hold as many carriers as all their valleys do, is 7.47 mₑ. At the edge's own wavevector, the next band of its spin lies 0.10 eV higher. Among the states within 0.1 eV of the edge, that vertical distance falls to zero. The other spin's edge lies about 5.29 eV higher.", "The gap of these bands, 1.14 eV, is well under HSE06's, 2.38, but HSE06 can overstate the gaps of such compounds, so either may be the nearer.", "The remaining notes are on the crystal's structure and ground state.", "The magnetic order is undecided, since the lowest states are too close to rank with confidence.", "The gap depends on the order: in r²SCAN and on the same k-points, another state, with opposed spins and no net moment, has a gap that is 0.15 eV wider.", "Without a U, the gap in r²SCAN of a compound with moments on an open d shell can be several times too narrow."]}, "run_times": {"this_property": ["r²SCAN single point with band energies, 6 runs (26 atoms, 144 k-points, spin-polarised): from 51 s (bands at 57 k-points) to 2.7 min (bands at 320 k-points) on 16 vCPUs (AMD EPYC), summing to 11 min.", "BoltzTraP2, band interpolation and Boltzmann transport (26 atoms, 15 bands, 608 irreducible k-points): 32 s on 4 vCPUs (Intel Xeon).", "Together these used 2.9 vCPU-hours."]}}